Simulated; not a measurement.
{"formula": "K2Hg3Ge2S8", "space_group": "C2", "property": "Pockels effect", "method": {"name": "r²SCAN perturbation theory for χ⁽²⁾, the Raman tensors and the Born charges, and r²SCAN+rVV10 finite displacements for the vibrations at Γ, in a clamped cell at 0 K and at low optical frequency", "program": "The DFT code, with our own scripts for combining those by Veithen, Gonze and Ghosez's formula", "known_error": "In our tests on ten bulk crystals with gaps over 1.5 eV in r²SCAN, a main entry was typically 16% from the measured one and 0.6 to 1.3 times it, but three or four times off against films of AlN and GaN, and other entries were rougher."}, "notes": ["r is in Voigt's notation, with x along a, y along b and z normal to both. Symmetry gives the entries that aren't listed, and all change sign in the inverted crystal.", "Each largest value is over all polarisations of the light and directions of the field. The field's sense, which isn't given, is the one that makes r positive, and its parts' signs follow that.", "A field E changes the refractive index n by −n³rE/2.", "The electrons' and the ions' parts are given for the six largest entries only.", "The tests that give the known error had no compound of Hg.", "The values leave out spin–orbit coupling.", "The remaining notes are on the crystal's structure and ground state.", "The gap in r²SCAN+rVV10 is typically 20 to 30% too narrow, by our tests."], "structure": {"cell": {"a": 9.722, "b": 8.187, "c": 9.668, "beta": 93.86}, "sites": [["K", "4c", 0.2244, 0, 0.737], ["Hg", "2a", 0, 0.324, 0], ["Hg", "2a", 0, 0.8099, 0], ["Hg", "2b", 0, 0.6384, 0.5], ["Ge", "4c", 0.235, 0.4973, 0.7664], ["S", "4c", 0.0411, 0.3506, 0.7548], ["S", "4c", 0.0761, 0.8428, 0.2424], ["S", "4c", 0.2374, 0.6429, 0.5698], ["S", "4c", 0.2503, 0.1453, 0.0466]], "relaxed_in": "r²SCAN+rVV10", "starting_structure": "a measured one from the Crystallography Open Database"}, "values": {"largest_r_pm_per_V": 8.54, "largest_n3r_pm_per_V": 97.2, "largest_n3r_over_the_permittivity_along_the_field_pm_per_V": 9.07, "of_the_largest_r": {"light_polarised": "at θ = 85° from z and φ = 42° from x", "field": "at θ = 82° from z and φ = 22° from x", "electrons_part_pm_per_V": 2.38, "ions_part_pm_per_V": 6.16, "clamped_permittivity_along_the_field": 11.1, "vibrations_that_give_most": [{"frequency_cm-1": 35, "part_pm_per_V": 2.5, "kinetic_energy": "84% on Hg and 13% on S"}, {"frequency_cm-1": 107, "part_pm_per_V": 0.95, "kinetic_energy": "40% on S, 28% on K, 20% on Ge and 12% on Hg"}]}, "of_the_largest_n3r_over_the_permittivity": {"light_polarised": "at θ = 80° from z and φ = 32° from x", "field": "at θ = 81° from z and φ = 43° from x", "refractive_index": 2.284, "r_pm_per_V": 7.85, "electrons_part_pm_per_V": 2.29, "ions_part_pm_per_V": 5.56, "clamped_permittivity_along_the_field": 10.3, "vibrations_that_give_most": [{"frequency_cm-1": 35, "part_pm_per_V": 1.71, "kinetic_energy": "84% on Hg and 13% on S"}]}, "r_pm_per_V": {"r61": 7.83, "r12": 4.95, "r43": -2.98, "r63": 1.58, "r41": 1.15, "r52": 1.05, "r32": -0.83, "r22": 0.62}, "electrons_parts_pm_per_V": {"r61": 2.08, "r12": 1.68, "r43": -1.34, "r63": 0.6, "r41": 0.41, "r52": 0.4}, "ions_parts_pm_per_V": {"r61": 5.75, "r12": 3.27, "r43": -1.64, "r63": 0.98, "r41": 0.74, "r52": 0.65}, "refractive_indices_for_light_polarised": {"along b": 2.112, "at θ = 41° from z and φ = 180° from x": 2.254, "at θ = 49° from z and φ = 0° from x": 2.395}}, "ground_state": {"method": "r²SCAN+rVV10", "program": "dft", "energy_above_hull_meV_per_atom": 0, "magnetic_order": "none"}, "notes_on_the_results": {"notes": ["The electrons' response keeps r²SCAN's own gap, which is about 1.8 eV on its k-mesh, though a mesh can miss the band edges. The cell is clamped, as above its acoustic resonances, so the part that a piezoelectric strain adds is left out.", "The product n³r is largest for about the same light and field as r."]}, "run_times": {"this_property": ["r²SCAN DFPT Raman tensors and χ⁽²⁾ with their ground state (15 atoms, 48 k-points, 100-point k-mesh for the density and further k-points of its own for the field's response): 2.6 min on 16 vCPUs (AMD EPYC).", "r²SCAN+rVV10 finite-difference Γ-point phonons with their ground state (15 atoms, 48 k-points): 4.0 min on 16 vCPUs (AMD EPYC).", "r²SCAN DFPT permittivity and Born charges with their ground state (15 atoms, 48 k-points, further k-points of its own for the field's response): 45 s on 16 vCPUs (AMD EPYC).", "Together these used 2.0 vCPU-hours."]}}